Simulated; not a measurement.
{"formula": "K2Na3TlCl6", "space_group": "C2/m", "property": "refractive index and optical absorption", "method": {"name": "r²SCAN+rVV10 by independent particles, moved to HSE06's gap, without excitons, local fields, phonons or spin–orbit coupling", "program": "dft", "known_error": "In our tests on 54 crystals with direct gaps over 1.2 eV, it missed the refractive index measured below the gap by 3% on average, while Abbe numbers were about a quarter too high, and absorption near the edge was often only half the measured."}, "notes": ["If p, d or f levels of Tl form a band edge, spin–orbit coupling mixes them, which can brighten a weak or forbidden transition, though not one that parity forbids, and can shrink the spread between polarisations.", "The onsets share the error of HSE06's gap. In our tests on ten halides of Tl or Pb, HSE06 without spin–orbit coupling missed the measured gap by 0.3 eV on average, either way.", "In our tests on five halides of Tl or Pb, HSE06's gap with the coupling was 0.4 to 1.0 eV narrower than the measured one.", "Coordinates of k are in the reciprocal axes of the conventional cell.", "The remaining notes are on the crystal's structure and ground state.", "Without spin–orbit coupling, the gap in r²SCAN+rVV10 of a halide of Tl or Pb is typically about 10% too narrow.", "With spin–orbit coupling a gap in r²SCAN+rVV10 is usually too narrow, so it needn't be nearer the real one than the gap without."], "caution": "Some of these results are doubtful; see the notes after them.", "structure": {"cell": {"a": 18.413, "b": 4.137, "c": 8.487, "beta": 105.29}, "sites": [["K", "4i", 0.3346, 0, 0.1709], ["Na", "2a", 0, 0, 0], ["Na", "4i", 0.3335, 0, 0.6705], ["Tl", "2c", 0, 0, 0.5], ["Cl", "4i", 0.1611, 0, 0.0959], ["Cl", "4i", 0.1751, 0, 0.5656], ["Cl", "4i", 0.4924, 0, 0.7736]], "relaxed_in": "r²SCAN+rVV10", "starting_structure": "a calculated one from the Alexandria database"}, "values": {"refractive_index_at_long_wavelengths": 1.69, "electronic_permittivity": 2.86, "refractive_index_at_589_nm": 1.72, "refractive_index_at_589_nm_by_polarisation": {"along b": 1.71, "at 52° from c": 1.72, "at 37° from a": 1.73}, "birefringence_at_long_wavelengths": 0.02, "birefringence_at_589_nm": 0.021, "abbe_number": 32, "onset_of_direct_absorption_at_1_per_μm_eV": 5.02, "onset_above_band_gap_eV": 0.4, "onset_of_direct_absorption_at_10_per_μm_eV": 5.2, "direct_absorption_at_589_nm_per_μm": 0, "efficiency_of_an_ideal_solar_cell_0.5_μm_thick_by_direct_absorption_percent": 0.0}, "ground_state": {"method": "r²SCAN+rVV10", "program": "dft", "energy_above_hull_meV_per_atom": 25, "magnetic_order": "none"}, "notes_on_the_results": {"notes": ["Every transition is moved up by 0.61 eV, which makes the least direct gap 5.02 eV, as in HSE06. The band gap in HSE06 is 4.62 eV, and without phonons nothing is absorbed between the two.", "The transition across r²SCAN+rVV10's least direct gap, at the zone-boundary point k = (0.5, 0.5, 0), is weak: its Kane energy 2|p|²/m is 0.84 eV, as a mean over polarisations. The first transition at that point whose mean Kane energy is 1 eV or more lies 0.92 eV higher.", "Some polarisation reaches 1 per μm at 5.02 eV, and at 5.16 eV all of them do, a spread of 0.15 eV. The first polarisation lies along b and the last at 24° from a, 90° apart.", "Up to 12 eV, the mean ε₂, smoothed by 0.1 eV, has peaks of 3.0 at 7.1 eV and 3.2 at 10.0 eV.", "Spin–orbit coupling, which is left out, narrows the least direct gap by 0.26 eV, and may move the onsets by as much."]}, "run_times": {"this_property": ["HSE06 single point with band energies (12 atoms, 25 k-points, bands at 6 k-points): 17 s on 16 vCPUs (Intel Xeon).", "r²SCAN+rVV10 single point with independent-particle optics (12 atoms, 60 k-points, 30-point k-mesh for the optics, 107 bands, k·p interpolation between the k-points): 46 s on 4 vCPUs (AMD EPYC).", "r²SCAN+rVV10 single point with independent-particle optics (12 atoms, 60 k-points, 1 k-point for the optics, 29 empty bands): 25 s on 4 vCPUs (AMD EPYC).", "Together these used 9.3 vCPU-minutes."]}}